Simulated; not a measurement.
{"molecule": "W(OH)2", "what": "The cross section and rate for the ionisation of dihydroxotungsten by electrons, with its polarisability, in the gas", "formula": "H2O2W", "ligands": {"OH": "hydroxo"}, "about": "Each species is calculated as one molecule in vacuum, in its lowest form found. Molecules are chosen to fill series, and some have never been made.", "series": ["The ions of M(OH)2, in the gas", "The ions of W(OH)X, in the gas", "The ions of WX2, in the gas", "The ions of WOₙ(OH)2, in the gas", "The ions of WF₂₋ₙ(OH)ₙ, in the gas", "The ions of WCl₂₋ₙ(OH)ₙ, in the gas", "The ions of W(OH)ₙ, in the gas"], "method": {"structure": "The lowest form found of the neutral, a triplet, from starts that the learned potential OrbMol-v2 proposed. It was relaxed in ωB97X-D3(BJ), in PySCF.", "cross_section": "The binary-encounter-Bethe (BEB) model of Kim and Rudd (Phys. Rev. A 50, 3954), a formula with no fitted constant, on the binding and kinetic energies of Hartree–Fock orbitals from PySCF 2.15.1. Those are in def2-TZVP. The level with the largest share (100%) of the orbital that ωB97X-D3(BJ)'s ion lacks is moved to ωB97M-V's vertical ionisation energy, as is any that lies above that, and the others keep Hartree–Fock's energies, which are often too deep. The rates depend strongly on those levels, so they're rougher than the peak. It's the total over all the ions that a collision gives, but leaves out excitation followed by autoionisation. Orbitals of like energies are listed together. Atoms beyond Ne have that basis uncontracted, and SBKJC core potentials, after Huo and Kim (Chem. Phys. Lett. 319, 576). Ionisation from those cores is left out.", "on_G₀W₀'s_levels": "The same sum, on ωB97X-D3(BJ)'s orbitals in that basis, with their binding energies from PySCF's G₀W₀ (density-fitted, by analytic continuation), and with no level moved. Each estimates a band of the photoelectron spectrum, without spin–orbit coupling, though beyond about 20 eV a real band often breaks up into satellites. Levels that DFT puts deeper than 40 eV only keep DFT's energies, and are marked so. A level's make-up is Löwdin's, in the free atoms' orbitals. Each spin has levels of its own, which only roughly stand for the ion's multiplets.", "dipole_and_polarisability": "ωB97M-V without its VV10 term, in PySCF, with all electrons in x2c-TZVPPall and diffuse functions. The polarisability is the electronic part alone, from the dipole in small static fields."}, "checks_against_measurements": ["On 1 measured peak cross section of a transition metal's compound, BEB on Hartree–Fock's levels is off by 0.30 Å² (2.0%), but that is too few to judge. BEB on G₀W₀'s levels is off by 9.7%.", "The rates, and the cross sections away from the peak, aren't checked.", "On 23 measured first photoelectron bands of transition metals' compounds (mostly closed shells), G₀W₀ is off by a mean of 0.25 eV (2.6%) and at most 0.7 eV, which passes the limit of 5% that was set beforehand. Their deeper levels aren't checked.", "On 16 measured polarisabilities (of hydrides, halides, three metallocenes and OsO4), ωB97M-V is off by a mean of 0.31 Å³ (3.6%), which passes the limit of 6% that was set beforehand, as do its trends. It had no case like this one, so this counts as unchecked."], "doubts": ["Some of these results are doubtful; see the notes after them."], "vertical_ionisation_energy_eV": {"ωB97M-V": 7.26, "PBE0-D3(BJ)": 6.86, "r²SCAN-D4": 6.63, "B2GP-PLYP-D3(BJ)": 7.04, "CCSD(T)": 7.02}, "Hartree–Fock_orbitals_[binding_eV,kinetic_eV,electrons]": [[6.2, 18.6, 1, "moved to the ionisation energy"], [8.8, 25.8, 1], [10.2, 46.6, 2], [13.9, 57.6, 2], [14.3, 59.1, 2], [15.1, 54.7, 4], [18.4, 61.4, 2], [21.3, 52.5, 2], [35.4, 76.7, 2], [36.5, 74.0, 2], [51.3, 51.0, 2], [54.9, 49.4, 2], [56.1, 49.6, 2], [93.2, 37.1, 1], [95.6, 36.4, 1], [559.9, 794.4, 4]], "BEB_cross_section_Å²": {"8 eV": 0.147, "10 eV": 0.669, "12 eV": 1.38, "15 eV": 2.36, "20 eV": 4.17, "30 eV": 6.58, "50 eV": 8.42, "70 eV": 8.85, "100 eV": 8.68, "200 eV": 7.07, "500 eV": 4.28, "1000 eV": 2.63}, "its_peak": {"eV": 76, "Å²": 8.87}, "BEB_rate_coefficient_for_Maxwellian_electrons_m³_per_s": {"kT = 2 eV": {"value": 7.6e-16, "with_the_methods'_highest_and_lowest_ionisation_energies": [7.6e-16, 1.1e-15]}, "kT = 3 eV": {"value": 3.9e-15, "with_the_methods'_highest_and_lowest_ionisation_energies": [3.9e-15, 4.9e-15]}, "kT = 5 eV": {"value": 1.8e-14, "with_the_methods'_highest_and_lowest_ionisation_energies": [1.8e-14, 2.1e-14]}, "kT = 10 eV": {"value": 7.3e-14, "with_the_methods'_highest_and_lowest_ionisation_energies": [7.3e-14, 7.8e-14]}}, "on_G₀W₀'s_levels": {"G₀W₀_levels_[binding_eV,kinetic_eV,electrons,make-up]": [[6.6, 21.0, 1, "65% W 6s, 34% W 5d"], [8.0, 45.0, 2, "99% W 5d"], [8.1, 24.1, 1, "61% W 6s, 37% W 5d"], [12.6, 60.0, 4, "99% O 2p"], [13.6, 55.1, 4, "80% O 2p, 20% W 5d"], [16.9, 63.9, 2, "75% O 2p"], [19.5, 53.6, 2, "68% O 2p"], [30.7, 77.3, 2, "78% O 2s"], [31.4, 74.8, 2, "72% O 2s"], [47.4, 50.9, 2, "100% W 5p", "DFT's"], [49.6, 49.7, 4, "97% W 5p", "DFT's"], [84.7, 37.3, 2, "98% W 5s", "DFT's"], [523.7, 793.8, 4, "100% O 1s", "DFT's"]], "BEB_cross_section_Å²": {"8 eV": 0.339, "10 eV": 1.39, "12 eV": 2.33, "15 eV": 3.78, "20 eV": 5.95, "30 eV": 8.62, "50 eV": 10.5, "70 eV": 10.9, "100 eV": 10.5, "200 eV": 8.38, "500 eV": 4.99, "1000 eV": 3.05}, "its_peak": {"eV": 70, "Å²": 10.9}, "BEB_rate_coefficient_for_Maxwellian_electrons_m³_per_s": {"kT = 2 eV": 1.4e-15, "kT = 3 eV": 6.7e-15, "kT = 5 eV": 2.7e-14, "kT = 10 eV": 1e-13}, "agreement": "Its first level, at 6.57 eV, is 9% below ωB97M-V's vertical ionisation energy without its spin–orbit shift. Its peak is 23% above that on Hartree–Fock's levels, and its rate at kT = 3 eV is 69% above theirs."}, "in_ωB97M-V": {"dipole_moment_D": 0.03, "mean_polarisability_Å³": 9.4}, "atoms_in_ωB97X-D3(BJ)_Å": "W 0.000 0.000 0.000; O -1.214 -1.157 -0.732; H -1.846 -1.755 -1.122; O 1.215 1.158 0.729; H 1.852 1.763 1.097", "notes_on_the_results": {"doubts": ["The methods disagree on the spin of W(OH)2: the singlet is lower in r²SCAN-D4, by up to 0.12 eV. The relaxed W(OH)2 is taken as the triplet in every method."]}, "run_times": ["ωB97X-D3(BJ) relaxations of a neutral species, with its vibrations, and its single points in four functionals and with spin–orbit coupling, and its ions at that structure, its Hartree–Fock orbitals and its dipole in small fields, in PySCF (5 atoms): 709 s on 4 vCPUs (AMD EPYC).", "ωB97X-D3(BJ) single points of a neutral and its cation, with the neutral's Hartree–Fock orbitals and G0W0 levels, in PySCF (5 atoms): 45 s on 4 vCPUs (AMD EPYC)."]}